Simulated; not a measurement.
{"formula": "Rb2CeI6", "space_group": "P2_1/c", "property": "orbital make-up of the electronic states", "method": {"name": "r²SCAN+rVV10, with Löwdin's projections of the states", "program": "our DFT code", "known_error": "In our tests on 61 crystals, our DFT code and VASP agreed within 0.05 eV on a centre and 1 point on a share nine times in ten, but another choice of orbitals often changes a share by 10 to 60% of itself, and typically moves a centre by 0.1 eV, or by 0.3 for an early metal's d and 0.7 for a metal's p."}, "notes": ["Our DFT code projects the states on free atoms' orbitals, made orthogonal by Löwdin's method, and our own script averages over energy, so counts and shares are approximate.", "A shell's centre is the mean energy of the middle 80% of its filled states, over all its element's atoms, and its marks are the means around their 10% and 90% points. Its count includes its share of the bonds, so a formally empty shell has one too.", "Energies are from the valence-band top, and states are counted down to −12 eV, or −17 for Rb 4p, Ce 5d and I 5p. A shell may have gaps between its marks, so its centre is a mean and needn't be a level. Weight in a distant band can pull a mark far out, and the centre too.", "The shares of the highest filled and the lowest empty state are means over any states that are degenerate with them. Those within 0.3 eV can differ, since a flatter band nearby can outweigh that state.", "The rest of the states lies in shells that aren't named, such as most elements' outer s, or in no orbital, as between the atoms. Most metals' empty p shells aren't projected on, so their neighbours' counts and shares take in part of that weight.", "The d shell of Ce is wide enough to take in part of the neighbours' states, so its weight in the filled states can be too high.", "These states are calculated without spin–orbit coupling, which would split Ce 4f, I 5p and Rb 4p.", "The remaining notes are on the crystal's structure and ground state.", "r²SCAN leaves the 4f electron of trivalent Ce at the Fermi level, which can make an insulator a metal. A partly filled 4f shell has several states in r²SCAN, and a calculation can end in one that is up to 0.1 eV per atom above the lowest.", "With spin–orbit coupling a gap in r²SCAN+rVV10 is usually too narrow, so it needn't be nearer the real one than the gap without."], "caution": "The crystal's structure or ground state is in some doubt; see the notes after the results.", "structure": {"cell": {"a": 8.055, "b": 8.572, "c": 14.048, "beta": 124.22}, "sites": [["Rb", "4e", 0.2782, 0.0772, 0.7505], ["Ce", "2a", 0, 0, 0], ["I", "4e", 0.1788, 0.0052, 0.2545], ["I", "4e", 0.2284, 0.7018, 0.0346], ["I", "4e", 0.3457, 0.196, 0.0391]], "relaxed_in": "r²SCAN+rVV10", "starting_structure": "a calculated one from the Alexandria database"}, "values": {"filled_shells": {"Rb 4p": {"electrons_per_atom": 6.0, "centre_eV": -9.71, "lower_mark_eV": -9.8, "upper_mark_eV": -9.7}, "Ce 5d": {"electrons_per_atom": 2.1, "centre_eV": null, "lower_mark_eV": null, "upper_mark_eV": -0.9}, "Ce 4f": {"electrons_per_atom": 1.1, "centre_eV": -0.46, "lower_mark_eV": -1.1, "upper_mark_eV": -0.2}, "I 5p": {"electrons_per_atom": 5.3, "centre_eV": -1.01, "lower_mark_eV": -2.0, "upper_mark_eV": -0.2}}, "shares_within_0.3_eV_of_the_valence_band_top_percent": {"I 5p": 92, "Ce 4f": 6, "the rest": 1}, "shares_within_0.3_eV_of_the_conduction_band_bottom_percent": {"Ce 4f": 96, "I 5p": 4}, "shares_of_the_highest_filled_state_percent": {"I 5p": 98, "Ce 4f": 1, "the rest": 1}, "shares_of_the_lowest_empty_state_percent": {"Ce 4f": 100}}, "ground_state": {"method": "r²SCAN+rVV10", "program": "our DFT code", "energy_above_hull_meV_per_atom": 20, "magnetic_order": "none"}, "notes_on_the_results": {"notes": ["Part of Ce 5d lies far down, among the s bands, which pull its lower mark down to −10.2 eV, and can pull its centre too, which comes out at −2.36 eV, so neither is given as a value.", "The highest energy at which Rb 4p holds most of the states is −9.64 eV, and the next band begins 7.20 eV above that.", "The remaining notes are on the crystal's structure and ground state.", "The ground state's band edges weren't searched for again with spin–orbit coupling, so its gap with that may be too wide.", "At its size, the gap in r²SCAN+rVV10 is typically 20 to 40% too narrow, by our tests, and can be under half the real one.", "Its Ce comes out tetravalent, with no moment, which is doubtful in a compound without N, O, F or Cl: in our tests Ce was trivalent in all 30 such compounds that had a gap and a measured structure, though most of their formulas ask for that. So the real crystal, if it exists, may have moments on Ce, and then a narrower gap or none, whatever the method's usual error."]}, "run_times": {"this_property": ["Our DFT code, r²SCAN+rVV10 single point with density of states (18 atoms, 3×3×3 k-mesh, 245-point k-mesh for the density of states): 2.6 min on 16 vCPUs (Intel Xeon)."]}}